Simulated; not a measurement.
{"formula": "CuMg6ZnO8", "space_group": "P4/mmm", "property": "relaxed structure and formation energy", "method": {"name": "r²SCAN", "program": "dft", "known_error": "On oxides and halides in our tests, it missed measured formation enthalpies by 0.07 eV per atom and volumes by 1% on average. Its competing phases and elements may have used any of our builds. Put on one zero, their energies agreed within 0.13 meV per atom in nine of ten, but about one magnetic run in fifty ended in another state."}, "notes": ["A learned potential took the relaxation's first steps, and DFT finished it. No distortion of lower symmetry was looked for, except any that an order of spins or orbitals brings, so the crystal may be unstable against one.", "The hull is built from a list of measured and predicted phases of these elements, in the same method. Most of those were relaxed by a learned potential and then loosely by DFT, which in a few left the potential's cell as it was.", "In our tests the cohesive energies of 22 transition metals missed by 0.4 eV per atom on average, and a compound carries its elements' errors in proportion.", "The states at the Fermi level are averaged over about 0.1 eV.", "A label such as Mg1 counts that element's sites, in the structure's order.", "The formation energy is relative to fcc Cu, hcp Mg, hcp Zn and O₂ molecules.", "The relaxed crystal is itself among the listed phases, one from the Materials Project.", "Without a U, r²SCAN can turn an insulating oxide or halide with moments into a metal.", "r²SCAN can give a metal moments that are too large, or that the real one lacks, and can choose the wrong order."], "caution": "Some of these results are doubtful; see the notes after them.", "structure": {"cell": {"a": 4.224, "c": 8.388}, "sites": [["Cu", "1a", 0, 0, 0], ["Mg", "1b", 0, 0, 0.5], ["Mg", "1d", 0.5, 0.5, 0.5], ["Mg", "4i", 0, 0.5, 0.2475], ["Zn", "1c", 0.5, 0.5, 0], ["O", "2e", 0, 0.5, 0.5], ["O", "2f", 0, 0.5, 0], ["O", "2g", 0, 0, 0.2497], ["O", "2h", 0.5, 0.5, 0.2523]], "relaxed_in": "r²SCAN", "before_relaxation": {"source": "a calculated one from the Alexandria database", "space_group": "P4/mmm", "cell": {"a": 4.268, "c": 8.523}, "sites": [["Cu", "1a", 0, 0, 0], ["Mg", "1b", 0, 0, 0.5], ["Mg", "1d", 0.5, 0.5, 0.5], ["Mg", "4i", 0, 0.5, 0.248], ["Zn", "1c", 0.5, 0.5, 0], ["O", "2e", 0, 0.5, 0.5], ["O", "2f", 0, 0.5, 0], ["O", "2g", 0, 0, 0.2514], ["O", "2h", 0.5, 0.5, 0.2527]]}}, "values": {"formation_energy_eV_per_atom": -2.494, "energy_above_hull_meV_per_atom": 36, "cohesive_energy_eV_per_atom": 4.89, "band_gap_eV": 0.0, "states_at_fermi_level_per_eV_per_atom": 0.06, "unenhanced_sommerfeld_coefficient_mJ_per_K2_per_mol_of_atoms": 0.14, "density_g_per_cm3": 4.47, "volume_Å3_per_atom": 9.35, "magnetic_order": "ferromagnetic", "kind_of_order_is_decided_in_this_method": false, "net_moment_μB_per_formula_unit": 1.0, "dimensions_of_bonding": 3, "is_polar": false, "nearest_neighbours_Å": {"Mg–O": 2.08, "Cu–O": 2.09, "Zn–O": 2.11}, "neighbours": {"Cu": "6 O (2 at 2.09 and 4 at 2.11 Å) [CuO₆ octahedron]", "Mg1, Mg2 and Mg3": "6 O at 2.08 to 2.12 Å [MgO₆ octahedron]", "Zn": "6 O (4 at 2.11 and 2 at 2.12 Å) [ZnO₆ octahedron]", "O1": "6 Mg (4 at 2.11 and 2 at 2.12 Å)", "O2": "2 Mg at 2.08 Å, 2 Cu at 2.11 Å and 2 Zn at 2.11 Å", "O3": "1 Cu at 2.09 Å and 5 Mg (1 at 2.10 and 4 at 2.11 Å)", "O4": "5 Mg (1 at 2.08 and 4 at 2.11 Å) and 1 Zn at 2.12 Å"}, "shortest_distances_of_other_pairs_Å": {"Cu–Mg": 2.96, "Mg–Zn": 2.96, "Cu–Zn": 2.99, "Mg–Mg": 2.99}, "lowest_mixture_of_other_formulas": [{"formula": "MgO", "space_group": "Fm-3m", "share_of_atoms": 0.75, "formation_energy_eV_per_atom": -2.973, "structure_is_from": "the Materials Project"}, {"formula": "CuO", "space_group": "C2/c", "share_of_atoms": 0.125, "formation_energy_eV_per_atom": -0.771, "structure_is_from": "the Materials Project"}, {"formula": "ZnO", "space_group": "P6_3mc", "share_of_atoms": 0.125, "formation_energy_eV_per_atom": -1.636, "structure_is_from": "the Materials Project"}], "energy_above_that_mixture_meV_per_atom": 36}, "notes_on_the_results": {"notes": ["Another state ties with parallel spins, which are shown by convention.", "Through its 6 O, Cu shares edges with 8 Mg and 4 Zn, and corners with 4 Cu (Cu–O–Cu 180°) and 2 Mg. Through its 6 O, Mg1 shares edges with 12 Mg, and corners with 2 Cu and 4 Mg (Mg–O–Mg 180°). Through its 6 O, Mg2 shares edges with 12 Mg, and corners with 4 Mg (Mg–O–Mg 180°) and 2 Zn. Through its 6 O, Mg3 shares edges with 2 Cu, 8 Mg and 2 Zn, and corners with 6 Mg (Mg–O–Mg 178 to 180°). Through its 6 O, Zn shares edges with 4 Cu and 8 Mg, and corners with 2 Mg and 4 Zn (Zn–O–Zn 180°).", "Another structure of this formula, one from the Materials Project in space group P4/mmm too but with its atoms arranged differently, lies 5 meV per atom below the crystal. That structure has a formation energy of −2.500 eV per atom and 9.4 Å³ per atom, and is listed with 16 atoms in its primitive cell. On its own mesh of k-points, that structure's gap is zero in r²SCAN (a full calculation may find another magnetic order, and a gap that differs by about 1 eV).", "The magnetic order is undecided, since the lowest states are too close to rank with confidence.", "The Cu ions lie on a symmetry axis and, by a rough count from the net moment, may have their d level partly filled, and no run started from a Jahn–Teller distortion that alternates from ion to ion. So r²SCAN could have missed a gap that needs such a distortion, or an order of the orbitals or charges.", "Its Fermi level lies about 1.1 eV below a gap of about 1.4 eV, with 1 hole between them for every 16 atoms."]}, "run_times": {"relaxation_and_ground_state": ["The learned potential PET-MAD, first guess at the structure, which DFT may not use (16 atoms): 13 s on 4 vCPUs (AMD EPYC).", "r²SCAN single point, 6 runs (16 atoms): from 10 s (192 k-points, light settings) to 20 s (256 k-points, spin-polarised, light settings) on 4 vCPUs (AMD EPYC), summing to 84 s.", "r²SCAN single point, 9 runs (spin-polarised): from 9 s (32 atoms, 98 k-points, light settings) to 29 s (32 atoms, 726 k-points) on 16 vCPUs (AMD EPYC), summing to 2.5 min.", "r²SCAN relaxation (16 atoms, 294 k-points, spin-polarised, 6 steps): 18 s on 16 vCPUs (AMD EPYC).", "r²SCAN single point with band energies, 2 runs (16 atoms, 1,452 k-points, spin-polarised): 16 s (bands at 19 k-points) and 30 s (bands at 158 k-points) on 16 vCPUs (AMD EPYC).", "Together these used 63 vCPU-minutes."]}}